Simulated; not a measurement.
{"formula": "C8H16Cl6O5Re2", "space_group": "P-1", "property": "magnetic ground state among collinear orders", "method": {"name": "r²SCAN+rVV10", "program": "dft", "known_error": "On insulators without a U in our tests, it told rightly whether a magnet has a net moment or is an antiferromagnet in 124 of 135, missed measured ordered moments by 0.4 μB on average, and gave an order to 9 of 22 that really have none. Its competing phases and elements may have used any of our builds. Put on one zero, their energies agreed within 0.13 meV per atom in nine of ten, but about one magnetic run in fifty ended in another state."}, "notes": ["The moments are spins alone, and a site's is that within a sphere whose radius is about 0.4 of its atom's shortest bond.", "A label such as Re1 counts that element's sites, in the structure's order.", "The values with spin–orbit coupling rest on a further run, with no atom moved and the spins started along c. All the others leave it out."], "caution": "Some of these results are doubtful; see the notes after them.", "structure": {"cell": {"a": 8.084, "b": 9.237, "c": 11.876, "alpha": 89.67, "beta": 90.71, "gamma": 94.42}, "sites": [["Re", "2i", 0.1417, 0.3634, 0.1945], ["Re", "2i", 0.3422, 0.6737, 0.3505], ["H", "2i", 0.0374, 0.8506, 0.4457], ["H", "2i", 0.0561, 0.6808, 0.1321], ["H", "2i", 0.0917, 0.3116, 0.5783], ["H", "2i", 0.0964, 0.8698, 0.1591], ["H", "2i", 0.1058, 0.0186, 0.6968], ["H", "2i", 0.2016, 0.1482, 0.8688], ["H", "2i", 0.2259, 0.3153, 0.7946], ["H", "2i", 0.2408, 0.7921, 0.7189], ["H", "2i", 0.2743, 0.1351, 0.647], ["H", "2i", 0.2934, 0.744, 0.9205], ["H", "2i", 0.3338, 0.9347, 0.911], ["H", "2i", 0.4176, 0.9182, 0.7132], ["H", "2i", 0.3716, 0.0821, 0.0992], ["H", "2i", 0.4136, 0.5899, 0.7487], ["H", "2i", 0.4226, 0.2378, 0.0125], ["H", "2i", 0.4645, 0.3004, 0.3491], ["C", "2i", 0.0281, 0.7696, 0.1866], ["C", "2i", 0.0328, 0.2141, 0.6173], ["C", "2i", 0.1539, 0.2104, 0.7991], ["C", "2i", 0.153, 0.1318, 0.6864], ["C", "2i", 0.3652, 0.8182, 0.7528], ["C", "2i", 0.372, 0.8311, 0.881], ["C", "2i", 0.4467, 0.1851, 0.0926], ["C", "2i", 0.4764, 0.697, 0.7329], ["O", "2i", 0.0433, 0.5699, 0.7932], ["O", "2i", 0.0869, 0.737, 0.3011], ["O", "2i", 0.268, 0.5085, 0.2705], ["O", "2i", 0.3918, 0.2792, 0.1814], ["O", "2i", 0.4662, 0.3701, 0.6177], ["Cl", "2i", 0.0522, 0.1551, 0.0956], ["Cl", "2i", 0.1351, 0.2167, 0.3537], ["Cl", "2i", 0.2038, 0.5834, 0.5075], ["Cl", "2i", 0.2173, 0.467, 0.022], ["Cl", "2i", 0.3589, 0.8964, 0.4381], ["Cl", "2i", 0.414, 0.7977, 0.1844]], "relaxed_in": "r²SCAN+rVV10", "starting_structure": "a measured one from the Crystallography Open Database"}, "values": {"magnetic_order": "ferrimagnetic", "kind_of_order_is_decided_in_this_method": true, "net_moment_μB_per_formula_unit": 0.0, "site_moments_μB": {"Re1": 0.15, "Re2": -0.15}, "with_spin_orbit": {"sizes_of_spin_moments_μB": {"Re": 0.13}}, "without_it_on_the_same_k_points": {"sizes_of_spin_moments_μB": {"Re": 0.15}}}, "ground_state": {"method": "r²SCAN+rVV10", "program": "dft", "energy_above_hull_meV_per_atom": 144}, "notes_on_the_results": {"notes": ["Spins are opposed in all of the Re1–Re2 pairs at 3.68 Å. The pairs that O bridges at over 140° are Re–O–Re at 3.68 Å (165°), all opposed.", "This is the lowest state found from 32 collinear starts. Some spins of a parallel start turned over by themselves, so there is no relaxed parallel state to compare with.", "Where a spin is spread over several atoms, as here, the gap in r²SCAN+rVV10 was typically about half of HSE06's in our tests."]}}